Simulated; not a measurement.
{"formula": "MnFe", "space_group": "C2/m", "property": "orbital make-up of the electronic states", "method": {"name": "r²SCAN, with Löwdin's projections of the states", "program": "our DFT code", "known_error": "In our tests on 61 crystals, our DFT code and VASP agreed within 0.05 eV on a centre and 1 point on a share nine times in ten, but another choice of orbitals often changes a share by 10 to 60% of itself, and typically moves a centre by 0.1 eV, or by 0.3 for an early metal's d and 0.7 for a metal's p."}, "notes": ["Our DFT code projects the states on free atoms' orbitals, made orthogonal by Löwdin's method, and our own script averages over energy, so counts and shares are approximate.", "A shell's centre is the mean energy of the middle 80% of its filled states, over all its element's atoms, and its marks are the means around their 10% and 90% points. Its count includes its share of the bonds, so a formally empty shell has one too.", "Energies are from the Fermi level, and states are counted down to −12 eV. A shell may have gaps between its marks, so its centre is a mean and needn't be a level. Weight in a distant band can pull a mark far out, and the centre too.", "Densities of states are of both spins, and are converged to about 5%, except beside narrow peaks and in dips. Those at the Fermi level are averaged over about 0.1 eV, so beside a steep edge they take in its tail.", "The rest of the states lies in shells that aren't named, such as most elements' outer s, or in no orbital, as between the atoms. Most metals' empty p shells aren't projected on, so their neighbours' counts and shares take in part of that weight.", "The remaining notes are on the crystal's structure and ground state.", "r²SCAN puts the magnetic metals Cr, Fe and Co too low in energy beside many of their compounds, so one that has been made can seem unstable, most of all where that element is among its competing phases.", "r²SCAN can give a metal moments that are too large, or that the real one lacks, and can choose the wrong order.", "r²SCAN's large moments on Mn made several metals' volumes over 5% too large in our tests."], "structure": {"cell": {"a": 17.266, "b": 2.613, "c": 4.656, "beta": 98.34}, "sites": [["Mn", "4i", 0.0615, 0, 0.1767], ["Mn", "4i", 0.189, 0, 0.5643], ["Fe", "4i", 0.3136, 0, 0.9534], ["Fe", "4i", 0.4362, 0, 0.3317]], "relaxed_in": "r²SCAN", "starting_structure": "a calculated one from the Alexandria database"}, "values": {"filled_shells": {"Mn 3d": {"electrons_per_atom": 5.7, "centre_eV": -2.83, "lower_mark_eV": -4.6, "upper_mark_eV": -1.1}, "Fe 3d": {"electrons_per_atom": 6.7, "centre_eV": -2.83, "lower_mark_eV": -4.7, "upper_mark_eV": -0.9}}, "states_at_the_fermi_level_per_eV_per_atom": 0.65, "mean_states_per_eV_per_atom_in_ranges_from_the_fermi_level": {"−1.5 to 0 eV": 0.9, "−0.3 to 0 eV": 0.5, "0 to 0.3 eV": 0.73, "0 to 1.5 eV": 1.08}, "shares_at_the_fermi_level_percent": {"Fe 3d": 48, "Mn 3d": 35, "the rest": 17}, "states_at_the_fermi_level_per_eV_per_atom_of_its_element": {"Mn 3d": 0.46, "Fe 3d": 0.62}}, "ground_state": {"method": "r²SCAN", "program": "our DFT code", "energy_above_hull_meV_per_atom": 106, "magnetic_order": "antiferromagnetic"}, "notes_on_the_results": {"notes": ["Within 1.5 eV of the Fermi level the density of states, per eV and atom and averaged over about 0.1 eV, is highest (1.50) at +1.05 eV. Within 1.5 eV of the Fermi level it is lowest (0.50) at −0.15 eV."]}, "run_times": {"this_property": ["Our DFT code, r²SCAN single point with density of states (16 atoms, 784 k-points, 5,000-point k-mesh for the density of states, spin-polarised): 9.7 min on 16 vCPUs (Intel Xeon)."]}}